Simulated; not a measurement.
{"formula": "Rb3CeAc2S6", "space_group": "C2/m", "property": "orbital make-up of the electronic states", "method": {"name": "r²SCAN+rVV10, with Löwdin's projections of the states", "program": "our DFT code", "known_error": "In our tests on 61 crystals, our DFT code and VASP agreed within 0.05 eV on a centre and 1 point on a share nine times in ten, but another choice of orbitals often changes a share by 10 to 60% of itself, and typically moves a centre by 0.1 eV, or by 0.3 for an early metal's d and 0.7 for a metal's p."}, "notes": ["Our DFT code projects the states on free atoms' orbitals, made orthogonal by Löwdin's method, and our own script averages over energy, so counts and shares are approximate.", "A shell's centre is the mean energy of the middle 80% of its filled states, over all its element's atoms, and its marks are the means around their 10% and 90% points. Its count includes its share of the bonds, so a formally empty shell has one too.", "Energies are from the valence-band top, and states are counted down to −12 eV, or −17 for Rb 4p, Ce 5d, Ac 6d and S 3p. A shell may have gaps between its marks, so its centre is a mean and needn't be a level. Weight in a distant band can pull a mark far out, and the centre too.", "The shares of the highest filled and the lowest empty state are means over any states that are degenerate with them. Those within 0.3 eV can differ, since a flatter band nearby can outweigh that state.", "The rest of the states lies in shells that aren't named, such as most elements' outer s, or in no orbital, as between the atoms. Most metals' empty p shells aren't projected on, so their neighbours' counts and shares take in part of that weight.", "The d shells of Ce and Ac are wide enough to take in part of the neighbours' states, so their weight in the filled states can be too high.", "The f shell of Ac is empty in the free atom, so its count is mixed in from other states, and its weight in the filled states depends much on the projection.", "These states are calculated without spin–orbit coupling, which would split Ce 4f and Rb 4p.", "The remaining notes are on the crystal's structure and ground state.", "r²SCAN leaves the 4f electron of trivalent Ce at the Fermi level, which can make an insulator a metal. A partly filled 4f shell has several states in r²SCAN, and a calculation can end in one that is up to 0.1 eV per atom above the lowest.", "r²SCAN+rVV10 can choose the wrong magnetic order, or give one to a crystal that really has none."], "caution": "The crystal's structure or ground state is in some doubt; see the notes after the results.", "values": {"filled_shells": {"Rb 4p": {"electrons_per_atom": 6.0, "centre_eV": -11.67, "lower_mark_eV": -12.2, "upper_mark_eV": -11.4}, "Ce 5d": {"electrons_per_atom": 1.7, "centre_eV": null, "lower_mark_eV": null, "upper_mark_eV": -2.6}, "Ce 4f": {"electrons_per_atom": 1.2, "centre_eV": -0.27, "lower_mark_eV": -2.3, "upper_mark_eV": 0.0}, "Ac 6d": {"electrons_per_atom": 1.7, "centre_eV": null, "lower_mark_eV": null, "upper_mark_eV": -2.6}, "Ac 5f": {"electrons_per_atom": 0.4, "centre_eV": -2.68, "lower_mark_eV": -6.1, "upper_mark_eV": -2.1}, "S 3p": {"electrons_per_atom": 4.9, "centre_eV": -2.82, "lower_mark_eV": -3.7, "upper_mark_eV": -2.2}}, "shares_within_0.3_eV_of_the_valence_band_top_percent": {"Ce 4f": 99}, "shares_within_0.3_eV_of_the_conduction_band_bottom_percent": {"Ce 4f": 80, "Ac 6d": 9, "Ce 5d": 3, "S 3p": 3, "Ac 5f": 1, "the rest": 4}, "shares_of_the_highest_filled_state_percent": {"Ce 4f": 100}, "shares_of_the_lowest_empty_state_percent": {"Ac 6d": 47, "Ce 5d": 25, "S 3p": 6, "the rest": 21}, "other_spins_edge_below_the_valence_band_top_eV": 2.01, "other_spins_edge_above_the_conduction_band_bottom_eV": 0.05, "top_and_bottom_have_opposite_spins": false}, "structure": {"cell": {"a": 7.573, "b": 13.116, "c": 8.024, "beta": 108.35}, "sites": [["Rb", "2a", 0, 0, 0], ["Rb", "4g", 0, 0.3329, 0], ["Ce", "2d", 0, 0.5, 0.5], ["Ac", "4h", 0, 0.1666, 0.5], ["S", "4i", 0.2449, 0, 0.7041], ["S", "8j", 0.2298, 0.3383, 0.7043]], "relaxed_in": "r²SCAN+rVV10", "starting_structure": "a calculated one from the Alexandria database"}, "ground_state": {"method": "r²SCAN+rVV10", "program": "our DFT code", "energy_above_hull_meV_per_atom": 4, "magnetic_order": "ferromagnetic", "kind_of_order_is_decided_in_this_method": false}, "notes_on_the_results": {"notes": ["Part of Ce 5d lies far down, among the s bands, which pull its lower mark down to −12.5 eV, and can pull its centre too, which comes out at −4.19 eV, so neither is given as a value.", "Part of Ac 6d lies far down, among the s bands, which pull its lower mark down to −12.7 eV, and can pull its centre too, which comes out at −4.69 eV, so neither is given as a value.", "The highest energy at which Rb 4p holds most of the states is −11.20 eV, and the next band begins 7.00 eV above that.", "The remaining notes are on the crystal's structure and ground state.", "The magnetic order is undecided, since the lowest states are too close to rank with confidence. The spins lie 7.6 Å or more apart and hardly couple, so they would be paramagnetic at all but the lowest temperatures.", "Beside the open 4f shell of trivalent Ce, the gap in r²SCAN+rVV10 usually opens at the 4f levels, and one of this size was typically a third of HSE06's in our tests."]}, "run_times": {"this_property": ["Our DFT code, r²SCAN+rVV10 single point with density of states (12 atoms, 4×4×4 k-mesh, 648-point k-mesh for the density of states, spin-polarised): 67 s on 16 vCPUs (AMD EPYC)."]}}